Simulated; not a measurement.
{"formula": "LuRh2", "space_group": "Fd-3m", "property": "formation and cohesive energy", "units": {"formation energy": "eV per atom", "cohesive energy": "eV per atom"}, "notes": ["The measured volume is a single paper's, mostly at room temperature, and other papers' can differ from it by 1 or 2%.", "These energies are for 0 K, without zero-point motion, and without spin–orbit coupling unless their method names it.", "The starting structure is a measured one from the Crystallography Open Database, with 6 atoms in the primitive cell.", "Each ground state has the lowest of a few collinear magnetic orders, which needn't be the real crystal's.", "A method without structure_from relaxed the crystal itself. Its time sums all of its runs on this crystal, with any search of magnetic orders. A method with structure_from starts from that ground state, whose runs its time leaves out, and so does one with relaxed_again_from, which then relaxes the crystal by its own method. Runs on elements and free atoms, which many crystals share, are mostly left out too. Machines differ, so like runs' times can differ severalfold. K-points are counted before symmetry."], "calculated": {"learned potentials": [{"method": "MACE-MPA-0 (a learned potential that was trained on PBE), at its own relaxed structure and not DFT's", "program": "UPET 0.3.1; MACE 0.3.16; ASE 3.30", "values": {"formation energy": -0.776}, "vCPU_hours": 0.35, "longest_run": "The learned potentials MACE-MPA-0, PET-MAD, PET-OMat and PET-OMATPES, relaxation in each (36 atoms): 36 s on 4 vCPUs (AMD EPYC)", "time_is_shared_with": ["PET-MAD", "PET-OMATPES", "PET-OMat"]}, {"method": "PET-MAD (a learned potential that was trained on r²SCAN), at its own relaxed structure and not DFT's", "program": "UPET 0.3.1; MACE 0.3.16; ASE 3.30", "values": {"formation energy": -0.767}, "vCPU_hours": 0.35, "longest_run": "The learned potentials MACE-MPA-0, PET-MAD, PET-OMat and PET-OMATPES, relaxation in each (36 atoms): 36 s on 4 vCPUs (AMD EPYC)", "time_is_shared_with": ["PET-OMATPES", "PET-OMat", "MACE-MPA-0"]}, {"method": "PET-OMat (a learned potential that was trained on PBE), at its own relaxed structure and not DFT's", "program": "UPET 0.3.1; MACE 0.3.16; ASE 3.30", "values": {"formation energy": -0.76}, "vCPU_hours": 0.35, "longest_run": "The learned potentials MACE-MPA-0, PET-MAD, PET-OMat and PET-OMATPES, relaxation in each (36 atoms): 36 s on 4 vCPUs (AMD EPYC)", "time_is_shared_with": ["PET-MAD", "PET-OMATPES", "MACE-MPA-0"]}, {"method": "PET-OMATPES (a learned potential that was trained on r²SCAN), at its own relaxed structure and not DFT's", "program": "UPET 0.3.1; MACE 0.3.16; ASE 3.30", "values": {"formation energy": -0.817}, "vCPU_hours": 0.35, "longest_run": "The learned potentials MACE-MPA-0, PET-MAD, PET-OMat and PET-OMATPES, relaxation in each (36 atoms): 36 s on 4 vCPUs (AMD EPYC)", "time_is_shared_with": ["PET-MAD", "PET-OMat", "MACE-MPA-0"]}], "the local density approximation": [{"method": "LDA", "program": "our DFT code", "notes": ["Its PAW files were made for PBE, and in tests two programs' LDA formation energies typically differed by 0.01 eV per atom, and by 0.02 in oxides."], "values": {"formation energy": -0.746}, "volume_above_measured_percent": -4.5, "magnetic_order": "none", "vCPU_hours": 0.041, "longest_run": "Our DFT code, LDA single point with band energies (6 atoms, 8×8×8 k-mesh, bands at 96 k-points): 11 s on 4 vCPUs (Intel Xeon)"}], "GGAs": [{"method": "AM05", "program": "VASP 6.6.1", "values": {"formation energy": -0.706}, "volume_above_measured_percent": -2.0, "magnetic_order": "none"}, {"method": "BLYP", "program": "our DFT code", "values": {"formation energy": -0.785}, "volume_above_measured_percent": 6.9, "magnetic_order": "none", "vCPU_hours": 0.049, "longest_run": "Our DFT code, BLYP single point with band energies (6 atoms, 432 k-points, bands at 72 k-points): 10 s on 4 vCPUs (Intel Xeon)"}, {"method": "PBE", "program": "VASP 6.6.1", "values": {"formation energy": -0.726}, "volume_above_measured_percent": 2.5, "magnetic_order": "none"}, {"method": "PBE", "program": "our DFT code", "values": {"formation energy": -0.731}, "volume_above_measured_percent": 2.4, "magnetic_order": "none", "vCPU_hours": 0.046, "longest_run": "Our DFT code, PBE single point with band energies (6 atoms, 432 k-points, bands at 83 k-points): 11 s on 4 vCPUs (Intel Xeon)"}, {"method": "PBEsol", "program": "our DFT code", "values": {"formation energy": -0.729}, "volume_above_measured_percent": -1.9, "magnetic_order": "none", "vCPU_hours": 0.05, "longest_run": "Our DFT code, PBEsol relaxation (6 atoms, 7×7×7 k-mesh, 5 steps): 11 s on 4 vCPUs (Intel Xeon)"}, {"method": "PBEsol", "program": "VASP 6.6.1", "values": {"formation energy": -0.724}, "volume_above_measured_percent": -1.7, "magnetic_order": "none"}, {"method": "revPBE", "program": "our DFT code", "values": {"formation energy": -0.726}, "volume_above_measured_percent": 4.1, "magnetic_order": "none", "vCPU_hours": 0.043, "longest_run": "Our DFT code, revPBE single point with band energies (6 atoms, 432 k-points, bands at 83 k-points): 12 s on 4 vCPUs (Intel Xeon)"}, {"method": "RPBE", "program": "our DFT code", "values": {"formation energy": -0.723}, "volume_above_measured_percent": 4.8, "magnetic_order": "none", "vCPU_hours": 0.044, "longest_run": "Our DFT code, RPBE single point with band energies (6 atoms, 432 k-points, bands at 83 k-points): 12 s on 4 vCPUs (Intel Xeon)"}], "GGAs with dispersion forces": [{"method": "BEEF-vdW", "program": "VASP 6.6.1", "values": {"formation energy": -0.725}, "volume_above_measured_percent": 4.0, "magnetic_order": "none"}, {"method": "optB86b-vdW", "program": "VASP 6.6.1", "values": {"formation energy": -0.739}, "volume_above_measured_percent": -0.2, "magnetic_order": "none"}, {"method": "optB88-vdW", "program": "VASP 6.6.1", "values": {"formation energy": -0.763}, "volume_above_measured_percent": 1.6, "magnetic_order": "none"}, {"method": "PBE+D3", "program": "our DFT code", "values": {"formation energy": -0.729}, "volume_above_measured_percent": -0.8, "magnetic_order": "none", "vCPU_hours": 0.042, "longest_run": "Our DFT code, PBE+D3 single point (6 atoms, 5×5×5 k-mesh, spin-polarised): 9 s on 4 vCPUs (Intel Xeon)"}, {"method": "rev-vdW-DF2", "program": "VASP 6.6.1", "values": {"formation energy": -0.735}, "volume_above_measured_percent": 0.2, "magnetic_order": "none"}, {"method": "revPBE+D3", "program": "our DFT code", "values": {"formation energy": -0.709}, "volume_above_measured_percent": -1.9, "magnetic_order": "none", "vCPU_hours": 0.038, "longest_run": "Our DFT code, revPBE+D3 single point (6 atoms, 7×7×7 k-mesh, light settings): 7 s on 4 vCPUs (Intel Xeon)"}, {"method": "rVV10", "program": "VASP 6.6.1", "values": {"formation energy": -0.724}, "volume_above_measured_percent": 4.5, "magnetic_order": "none"}, {"method": "vdW-DF-cx", "program": "VASP 6.6.1", "values": {"formation energy": -0.731}, "volume_above_measured_percent": -1.5, "magnetic_order": "none"}, {"method": "vdW-DF2", "program": "VASP 6.6.1", "values": {"formation energy": -0.754}, "volume_above_measured_percent": 10.2, "magnetic_order": "none"}, {"method": "vdW-DF3-opt2", "program": "VASP 6.6.1", "values": {"formation energy": -0.734}, "volume_above_measured_percent": -0.1, "magnetic_order": "none"}, {"method": "BEEF-vdW, with its ensemble's spread", "program": "VASP 6.6.1", "relaxed_again_from": "r²SCAN", "uncertainty_of_the_calculation": {"formation energy": 0.06}, "values": {"formation energy": -0.725}}], "meta-GGAs": [{"method": "LAK", "program": "VASP 6.6.1", "notes": ["Its formation energy is from hcp Lu (space group P6_3/mmc, ferromagnetic in LAK, unlike the real metal) and fcc Rh (space group Fm-3m)."], "values": {"formation energy": -0.734}, "volume_above_measured_percent": 4.7, "magnetic_order": "none"}, {"method": "MS2", "program": "VASP 6.6.1", "values": {"formation energy": -0.703}, "volume_above_measured_percent": -1.1, "magnetic_order": "none"}, {"method": "OFR2", "program": "VASP 6.6.1", "notes": ["In our tests this functional took one or more elements, which it isn't run on, to energies that seem too low by over 0.1 eV per atom. A compound could do the same."], "values": {"formation energy": -0.739}, "volume_above_measured_percent": -1.4, "magnetic_order": "none"}, {"method": "r²SCAN", "program": "our DFT code", "notes": ["Its formation energy is from hcp Lu (space group P6_3/mmc, ferromagnetic in r²SCAN, unlike the real metal; the moments lower it by about 25 meV per atom) and fcc Rh (space group Fm-3m)."], "values": {"formation energy": -0.79, "cohesive energy": 5.86}, "volume_above_measured_percent": 0.0, "magnetic_order": "none", "vCPU_hours": 0.051, "longest_run": "Our DFT code, r²SCAN single point with band energies (6 atoms, 432 k-points, bands at 83 k-points): 14 s on 4 vCPUs (Intel Xeon)"}, {"method": "r²SCAN", "program": "VASP 6.6.1", "notes": ["Its formation energy is from hcp Lu (space group P6_3/mmc, ferromagnetic in r²SCAN, unlike the real metal; the moments lower it by about 25 meV per atom) and fcc Rh (space group Fm-3m)."], "values": {"formation energy": -0.784, "cohesive energy": 5.83}, "volume_above_measured_percent": 0.2, "magnetic_order": "none"}, {"method": "r²SCAN", "program": "ABINIT 10.8.3", "values": {"formation energy": -0.775}, "volume_above_measured_percent": 0.5, "magnetic_order": "none"}, {"method": "r²SCAN+D3", "program": "our DFT code", "notes": ["Its formation energy is from hcp Lu (space group P6_3/mmc, ferromagnetic in r²SCAN+D3, unlike the real metal; the moments lower it by about 25 meV per atom) and fcc Rh (space group Fm-3m)."], "values": {"formation energy": -0.791}, "volume_above_measured_percent": -1.4, "magnetic_order": "none", "vCPU_hours": 0.072, "longest_run": "Our DFT code, r²SCAN+D3 single point with band energies (6 atoms, 432 k-points, bands at 96 k-points): 14 s on 4 vCPUs (Intel Xeon)"}, {"method": "r²SCAN+D4", "program": "our DFT code", "notes": ["Its formation energy is from hcp Lu (space group P6_3/mmc, ferromagnetic in r²SCAN+D4, unlike the real metal; the moments lower it by about 25 meV per atom) and fcc Rh (space group Fm-3m)."], "values": {"formation energy": -0.771}, "volume_above_measured_percent": -0.9, "magnetic_order": "none", "vCPU_hours": 0.039, "longest_run": "Our DFT code, r²SCAN+D4 relaxation (6 atoms, 7×7×7 k-mesh, 5 steps): 6 s on 4 vCPUs (AMD EPYC)"}, {"method": "r²SCAN+rVV10", "program": "our DFT code", "notes": ["Its formation energy is from hcp Lu (space group P6_3/mmc, ferromagnetic in r²SCAN+rVV10, unlike the real metal; the moments lower it by about 25 meV per atom) and fcc Rh (space group Fm-3m)."], "values": {"formation energy": -0.786, "cohesive energy": 6.2}, "volume_above_measured_percent": -1.2, "magnetic_order": "none", "vCPU_hours": 0.047, "longest_run": "Our DFT code, r²SCAN+rVV10 single point (6 atoms, 1,024 k-points): 12 s on 4 vCPUs (Intel Xeon)"}, {"method": "SCAN", "program": "VASP 6.6.1", "notes": ["Its formation energy is from hcp Lu (space group P6_3/mmc, ferromagnetic in SCAN, unlike the real metal) and fcc Rh (space group Fm-3m)."], "values": {"formation energy": -0.829}, "volume_above_measured_percent": -1.7, "magnetic_order": "none"}], "hybrid functionals": [{"method": "B3LYP", "program": "our DFT code", "notes": ["Its formation energy is from hcp Lu (space group P6_3/mmc, ferromagnetic in the lowest state that our search found in B3LYP, unlike the real metal) and fcc Rh (space group Fm-3m)."], "values": {"formation energy": -0.923}, "volume_above_measured_percent": 3.7, "magnetic_order": "none", "vCPU_hours": 1.1, "longest_run": "Our DFT code, B3LYP single point (6 atoms, 5×5×5 k-mesh, spin-polarised): 80 s on 16 vCPUs (Intel Xeon)"}, {"method": "HSE06", "program": "our DFT code", "notes": ["Its formation energy is from hcp Lu (space group P6_3/mmc, ferromagnetic in the lowest state that our search found in HSE06, unlike the real metal; the moments lower it by about 45 meV per atom) and fcc Rh (space group Fm-3m)."], "values": {"formation energy": -0.85}, "volume_above_measured_percent": -0.3, "magnetic_order": "none", "vCPU_hours": 0.59, "longest_run": "Our DFT code, HSE06 relaxation (6 atoms, 5×5×5 k-mesh, 4 steps): 33 s on 16 vCPUs (AMD EPYC)"}, {"method": "HSE06+D3", "program": "our DFT code", "notes": ["Its formation energy is from hcp Lu (space group P6_3/mmc, ferromagnetic in the lowest state that our search found in HSE06+D3, unlike the real metal; the moments lower it by about 45 meV per atom) and fcc Rh (space group Fm-3m)."], "values": {"formation energy": -0.874}, "volume_above_measured_percent": -4.4, "magnetic_order": "none", "vCPU_hours": 0.65, "longest_run": "Our DFT code, HSE06+D3 single point (6 atoms, 5×5×5 k-mesh, spin-polarised): 48 s on 16 vCPUs (AMD EPYC)"}, {"method": "HSEsol", "program": "our DFT code", "notes": ["Its formation energy is from hcp Lu (space group P6_3/mmc, ferromagnetic in the lowest state that our search found in HSEsol, unlike the real metal) and fcc Rh (space group Fm-3m)."], "values": {"formation energy": -0.858}, "volume_above_measured_percent": -3.0, "magnetic_order": "none", "vCPU_hours": 1.0, "longest_run": "Our DFT code, HSEsol relaxation (6 atoms, 5×5×5 k-mesh, 5 steps): 99 s on 16 vCPUs (AMD EPYC)"}, {"method": "PBE0", "program": "our DFT code", "notes": ["Its formation energy is from hcp Lu (space group P6_3/mmc, ferromagnetic in the lowest state that our search found in PBE0, unlike the real metal) and fcc Rh (space group Fm-3m)."], "values": {"formation energy": -0.868}, "volume_above_measured_percent": -0.2, "magnetic_order": "none", "vCPU_hours": 1.3, "longest_run": "Our DFT code, PBE0 single point (6 atoms, 5×5×5 k-mesh, spin-polarised): 2.2 min on 16 vCPUs (AMD EPYC)"}, {"method": "r²SCAN0", "program": "our DFT code", "notes": ["Its formation energy is from hcp Lu (space group P6_3/mmc, ferromagnetic in the lowest state that our search found in r²SCAN0, unlike the real metal) and fcc Rh (space group Fm-3m)."], "values": {"formation energy": -0.914}, "volume_above_measured_percent": -1.7, "magnetic_order": "none", "vCPU_hours": 0.88, "longest_run": "Our DFT code, r²SCAN0 relaxation (6 atoms, 5×5×5 k-mesh, 5 steps): 58 s on 16 vCPUs (AMD EPYC)"}, {"method": "r²SCANh", "program": "our DFT code", "values": {"formation energy": -0.844}, "volume_above_measured_percent": -0.7, "magnetic_order": "none", "vCPU_hours": 0.71, "longest_run": "Our DFT code, r²SCANh relaxation (6 atoms, 5×5×5 k-mesh, 4 steps): 41 s on 16 vCPUs (AMD EPYC)", "notes_on_the_results": {"notes": ["Its formation energy is from hcp Lu (space group P6_3/mmc, ferromagnetic in the lowest state that our search found in r²SCANh, unlike the real metal) and fcc Rh (space group Fm-3m)."]}}], "the RPA": [{"method": "RPA", "program": "VASP 6.6.1", "structure_from": "r²SCAN", "uncertainty_of_the_calculation": {"formation energy": 0.14, "cohesive energy": 0.24}, "notes": ["The RPA's orbitals, r²SCAN's and not PBEsol's, were chosen here partly because they matched measured energies and volumes slightly better, in tests that may have included this crystal."], "values": {"formation energy": -0.7, "cohesive energy": 5.82}}]}, "without_a_value": [{"methods": ["revTPSS in VASP"], "why": "Our set-up doesn't run it."}, {"methods": ["r²SCAN-L in VASP"], "why": "Our set-up doesn't run it."}, {"methods": ["AFQMC on cohesion, on r²SCAN in our DFT code"], "why": "Our set-up doesn't run it: This set-up of AFQMC has no energy for a free atom of Lu."}, {"methods": ["diffusion Monte Carlo on cohesion, on r²SCAN in our DFT code"], "why": "Our set-up doesn't run it: This tool has no energy for a free atom of Lu."}]}